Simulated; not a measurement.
{"compound": "C14H29BN2", "formula": "C14H29BN2", "g_per_mol": 236.2, "smiles": "C#CB(N(C(C)C)C(C)C)N(C(C)C)C(C)C", "crystal": "The start is a measured structure (at 233 K, Jörg Haberecht et al., 2003, doi:10.1039/b302275g; COD 7012888). As it's used here, it's in Pbca and is made of molecules, with 8 C14H29BN2 in a primitive cell.", "method": "Plane-wave PAW DFT in VASP 6.6.1, at 520 eV, without spin–orbit coupling. rev-vdW-DF2 relaxed the crystal, with its cell and in its starting symmetry unless a mode at Γ proved clearly unstable, and the free molecule. r²SCAN-D4, r²SCAN+rVV10 and, in all but the dearest crystals, PBE0-D4 are single points on those structures. The compound is taken to stay this crystal and to evaporate whole: melting, other crystal forms, the loss of a ligand and decomposition weren't calculated, so a value doesn't show that it can be sublimed. Each molecule is in a cube that keeps it over 9 Å from its images, with a dipole correction. The crystal's k-mesh is 2×1×1 for its energies, in a primitive cell of 7.7×17.6×22.4 Å, and repeats over at least 10.5 Å for its relaxation. PBE0's exact exchange is cut off at 7 Å in both phases. No larger or smaller molecule was tried in the vapour. Its vibrations weren't calculated, so it has no vapour pressure, and the crystal's stability is untested.", "known_errors": ["In a check against measurements, rev-vdW-DF2 met our marks for enthalpies and temperatures, but missed our mark for changes between like compounds. They're mostly halides, carbonyls, cyclopentadienyls and β-diketonates, with no amide or alkoxide. Some vibrations, single points and gases' shapes were redone after its first scores.", "On 69 measured crystals the enthalpy's mean error was 13% in rev-vdW-DF2, 13% in r²SCAN-D4, 19% in r²SCAN+rVV10 and 11% in PBE0-D4, with biases of +8%, +3%, +17% and +3%. Part of that is the measurements', as two of one compound differ by 13% on average, in the 39 that have several. In rev-vdW-DF2 the change between 92 like pairs was off by 14 kJ/mol (81% of its mean size), with the right sign in 40 of the 53 changes of 10 kJ/mol or more.", "On 29, the kelvins at which a measured pressure is reached were off by 8%, 12%, 8% and 12%, in that order of methods, and the pressures by a mean 1.0, 1.6, 1.0 and 1.7 powers of ten. For the 16 metal-organics, hypothetical packings included, log10 of the calculated pressure over the measured one averaged +1.2, +1.9, +0.1 and +2.4, and 9 M(acac)3's entropies of sublimation were 12 to 20% too high, which r²SCAN+rVV10's high enthalpies offset.", "Hypothetical packings were off by 24% in 25 enthalpies and 15% in 6 temperatures, in rev-vdW-DF2. The worst temperature, ZrBr4's, was off by -44%.", "A second DFT program, our DFT code, repeated 44 early crystals' static energies on the same structures. It differed by a mean 1.5% in r²SCAN+rVV10, but was always lower in rev-vdW-DF2: by 4 to 7% for compounds with carbon, and by up to 18% for halides.", "In small crystals, 680 eV (six tested) or finer grids (five) moved the static energies by 0.6% at most. Another 3 Å on the least vacuum and the mesh's least repeat (eleven) moved them by up to 0.3%, or 2% in SbI3. A larger cell for the vibrations moved six crystals' entropies by up to 1.6%, and their lowest optical modes by up to 7%, but in 39 whose first cell had forces of over 0.04 eV/Å it moved the entropy by up to 6%, and in 17 of those a low mode by 10 to 58%. ", "For a random 30 early molecules of over 35 atoms, a longer search of the gas's shapes, from another seed, gained at most 0.6 kJ/mol (0.3% of the static energy). "], "spin": {"net_unpaired_electrons": "0", "about": "No other spin of the crystal's own molecule was calculated."}, "sublimation": [{"change": "C14H29BN2, crystal → C14H29BN2, gas", "static_energy_kJ_per_mol": {"rev-vdW-DF2": 103.4, "r²SCAN-D4": 89.7, "r²SCAN+rVV10": 105.1, "PBE0-D4": 83.1, "range": "22.0 kJ/mol, 23% of their mean size"}, "enthalpy_at_298_K_kJ_per_mol_guessed_as_2RT_less": {"rev-vdW-DF2": 98.4, "r²SCAN-D4": 84.8, "r²SCAN+rVV10": 100.2, "PBE0-D4": 78.1, "range": "22.1 kJ/mol, 24% of their mean size"}}], "parts_of_the_first_static_energy_kJ_per_mol": {"parting_the_rigid_molecules_in_rev-vdW-DF2": 106.8, "their_relaxing_in_the_gas_in_rev-vdW-DF2": -3.4, "the_D4_term_of_r²SCAN-D4": 61.4, "the_D4_term_of_PBE0-D4": 96.4}, "in_rev-vdW-DF2": {"mean_bonds_Å": {"measured": {"B–C": 1.562, "B–N": 1.431}, "relaxed_crystal": {"B–C": 1.557, "B–N": 1.442}, "gas": {"B–C": 1.552, "B–N": 1.442}}, "crystal": {"density_g_per_cm3": 1.03, "short_contacts_between_molecules_Å": {"H···H": 2.22, "C···H": 2.81, "B···H": 3.03}, "space_group": "Pbca", "hall_symbol": "-P 2ac 2ab", "cell_Å_and_degrees": [7.718, 17.65, 22.372, 90.0, 90.0, 90.0], "fractional_sites": "N 0.6463 0.8978 0.3776; N 0.6302 0.7528 0.3786; C 0.2629 0.8349 0.2959; C 0.3934 0.8302 0.3264; C 0.3977 0.9636 0.4266; C 0.4910 0.0049 0.3230; C 0.9136 0.9583 0.3366; C 0.8877 0.9354 0.4474; C 0.5914 0.6781 0.2838; C 0.3816 0.6598 0.3702; C 0.9303 0.7073 0.4022; C 0.6896 0.6906 0.4772; C 0.5491 0.9701 0.3827; C 0.8355 0.9070 0.3850; C 0.5667 0.6810 0.3516; C 0.7599 0.7402 0.4263; B 0.5647 0.8265 0.3630; H 0.1481 0.8391 0.2689; H 0.4432 0.9431 0.4704; H 0.2995 0.9237 0.4098; H 0.3350 0.0192 0.4330; H 0.4473 0.0637 0.3304; H 0.3829 0.9730 0.3035; H 0.5977 0.0060 0.2904; H 0.8833 0.9363 0.2918; H 0.0557 0.9603 0.3416; H 0.8650 0.0168 0.3398; H 0.8280 0.9014 0.4832; H 0.8491 0.9948 0.4545; H 0.0293 0.9328 0.4525; H 0.7271 0.6900 0.2718; H 0.5080 0.7194 0.2609; H 0.5578 0.6212 0.2669; H 0.3672 0.6614 0.4192; H 0.3518 0.6018 0.3549; H 0.2861 0.6986 0.3506; H 0.9907 0.7447 0.3687; H 0.9087 0.6518 0.3808; H 0.0240 0.6985 0.4387; H 0.5636 0.7118 0.4929; H 0.7808 0.6914 0.5151; H 0.6731 0.6310 0.4635; H 0.6407 0.0109 0.4027; H 0.8931 0.8508 0.3780; H 0.6513 0.6363 0.3699; H 0.7859 0.7959 0.4461"}, "gas": {"C14H29BN2": {"search": "The learned potential OrbMol-v2 relaxed 40 shaken starts, with any groups turned, and no other isomer tried. DFT relaxed the shape that it has in the crystal's start, and the potential's lowest. They ended within 0.3 kJ/mol.", "dipole_D": 1.31, "structure_Å": "N 0.781 0.989 0.222; N -0.639 -1.006 -0.467; C -1.657 0.193 2.855; C -1.047 0.122 1.805; C 2.132 0.747 2.301; C 0.666 2.799 2.005; C 0.771 2.895 -1.395; C 2.607 1.171 -1.517; C -3.096 -0.634 -0.639; C -2.230 -2.617 0.692; C -0.055 -1.469 -2.882; C 0.654 -3.061 -1.060; C 1.496 1.716 1.299; C 1.137 1.424 -1.143; C -1.970 -1.661 -0.483; C 0.339 -1.596 -1.402; B -0.269 0.031 0.464; H -2.193 0.256 3.780; H 2.785 0.029 1.781; H 1.363 0.182 2.848; H 2.739 1.299 3.036; H 1.322 3.402 2.654; H -0.123 2.358 2.625; H 0.192 3.474 1.278; H -0.291 3.075 -1.170; H 0.951 3.148 -2.452; H 1.378 3.580 -0.784; H 2.912 0.137 -1.300; H 3.289 1.842 -0.971; H 2.759 1.357 -2.591; H -2.930 -0.012 -1.532; H -3.153 0.027 0.238; H -4.067 -1.144 -0.747; H -1.405 -3.333 0.812; H -3.154 -3.188 0.503; H -2.348 -2.069 1.634; H -0.334 -0.437 -3.144; H -0.906 -2.120 -3.136; H 0.788 -1.771 -3.523; H 0.977 -3.155 -0.013; H 1.464 -3.430 -1.710; H -0.218 -3.716 -1.216; H 2.329 2.239 0.801; H 0.506 0.833 -1.818; H -1.984 -2.279 -1.395; H 1.272 -1.040 -1.247"}}}, "run_times": ["r²SCAN single point on a molecule, to choose its spin, in VASP (46 atoms): 57 s on 16 vCPUs (AMD EPYC).", "rev-vdW-DF2 relaxation of a crystal and its cell in VASP (368 atoms): 2,686 s on 32 vCPUs (AMD EPYC).", "single points on a crystal, up to r²SCAN+rVV10, in VASP (368 atoms): 1,291 s on 32 vCPUs (AMD EPYC).", "single points on a crystal, up to PBE0, in VASP (368 atoms): 4,526 s on 32 vCPUs (AMD EPYC).", "rev-vdW-DF2 single point on a molecule in its crystal's shape, in VASP (46 atoms): 117 s on 16 vCPUs (AMD EPYC).", "a search of a molecule's shapes, with the learned potential OrbMol-v2 (46 atoms): 154 s on 8 vCPUs (AMD EPYC).", "rev-vdW-DF2 relaxation of a molecule in VASP, 2 runs (46 atoms): 327 to 453 s each on 16 vCPUs (Intel Xeon).", "single points on a molecule, up to r²SCAN+rVV10, in VASP (46 atoms): 510 s on 16 vCPUs (AMD EPYC).", "single points on a molecule, up to PBE0, in VASP (46 atoms): 425 s on 16 vCPUs (Intel Xeon)."]}